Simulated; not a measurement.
{"formula": "MgSn5Te6", "space_group": "C2/m", "property": "point defect", "of": {"defect": "Te vacancy", "site": ["Te", "8j", 0.2408, 0.1602, 0.2406]}, "method": {"name": "DD-RSH-CAM supercell at one k-point, with the atoms held where r²SCAN+rVV10 left them after a search in PBEsol, and corrected for its size", "program": "VASP 6.6.1, with our DFT code for the band gap and the permittivities, and pydefect 0.10.1 for the correction", "known_error": "Seven anion vacancies' levels were 0.2 eV from measured ones on average."}, "caution": "Some of these results are doubtful; see the notes after them.", "values": {"host_band_gap_eV": 0.2, "stable_charges": [2, 0], "further_charges_may_be_stable": true, "transition_levels": [{"charges": "+2/0", "above_valence_band_eV": 0.07, "below_conduction_band_eV": 0.13}]}, "structure": {"cell": {"a": 7.681, "b": 13.292, "c": 7.7, "beta": 109.5}, "sites": [["Mg", "2a", 0, 0, 0], ["Sn", "2d", 0, 0.5, 0.5], ["Sn", "4g", 0, 0.3329, 0], ["Sn", "4h", 0, 0.166, 0.5], ["Te", "4i", 0.2407, 0, 0.7546], ["Te", "8j", 0.2408, 0.1602, 0.2406]], "relaxed_in": "r²SCAN+rVV10", "starting_structure": "a calculated one from the Alexandria database"}, "ground_state": {"method": "r²SCAN+rVV10", "program": "our DFT code", "energy_above_hull_meV_per_atom": 20, "magnetic_order": "none"}, "notes_on_the_results": {"notes": ["Those differ slightly, which adds to the error of any difference between the runs, and can by itself fail a check.", "Charges from +2 to 0 were calculated, in a supercell of 48 atoms whose images lie 11.7 Å apart. There, at one mean-value k-point, away from Γ, VASP relaxed eight defect structures with PBEsol, and then, with r²SCAN+rVV10, the best at each charge that the defect held. A relaxation stops, often at its first step in the second functional, once it is predicted to gain under 4 meV more in the first or 8 meV in the second, and that gain is counted. One that runs out of steps may have up to 50 meV left. The size correction (after Kumagai and Oba) uses a static permittivity of over 200, from our DFT code's perturbation theory with r²SCAN. That functional gives this crystal a direct gap of only 0.47 eV, so the permittivity is a rough one, from a coarse k-mesh that avoids the points of high symmetry. Of two sites it is on the one that is lowest at a charge of +2, by 0.37 eV in PBEsol. Its other charges were started only there, and on another site its levels may differ.", "VASP then ran DD-RSH-CAM on three of the defect's structures and on the perfect cell, with the atoms held. Those are the states that were stable in r²SCAN or might become so, and the hybrid hasn't tested any other charge. The valence-band top is the perfect cell's highest level, moved by r²SCAN's step from its k-point to the true top, and the gap of 0.2 eV is DD-RSH-CAM's by our DFT code. These values leave out spin–orbit coupling, which narrows the ground state's gap by 0.05 eV. DD-RSH-CAM's share of exact exchange falls from 100% at short range to 3% at long range, which is the inverse of the crystal's electronic permittivity, and is half way between at 0.4 Å.", "As the Fermi level rises through the gap, the defect's charge goes from +2 to 0. (+2/0) lies 0.07 eV above the valence-band top and 0.13 eV below the conduction-band bottom. It takes more than one electron at once, but there the charge +1 lies 0.09 eV higher, so near that a negative U isn't shown. No negative state was found to be stable in the gap.", "Counting from the valence-band top, the study from r²SCAN+rVV10's energies, in HSE06's gap of 0.4 eV, has (+2/0) at 0.15 eV. That puts (+2/0) 0.23 eV below HSE06's conduction-band bottom. Not all of that study's levels are settled.", "At a charge of +2, its nearest Mg (at first 3.02 Å away) moves about 0.35 Å outwards, and its 5 nearest Sn (at first 3.14 to 3.26 Å away) move by under 0.05 Å on average. At a charge of 0, its nearest Mg (at first 3.02 Å away) moves about 0.25 Å outwards, and its 5 nearest Sn (at first 3.14 to 3.26 Å away) move by up to 0.6 Å inwards.", "No run was made at a negative charge, since the search stops where PBEsol shows no level of the defect's own for more electrons, so such a state isn't ruled out. That near the valence-band top, and at so high a charge, (+2/0) may not lie in the gap at all, given the error of the correction for the cell's size.", "The remaining notes are on the crystal's structure and ground state.", "In r²SCAN+rVV10, a gap as narrow as this crystal's is often half the real one, or less."]}, "run_times": {"this_property": ["Our DFT code, r²SCAN DFPT permittivity and Born charges with their ground state (12 atoms, 96 k-points, 525-point k-mesh for the density and further k-points of its own for the field's response): 7.7 min on 16 vCPUs (AMD EPYC).", "Our DFT code, RPA@r²SCAN dielectric matrix at one q-point with its ground state (12 atoms, 1 k-point, 1,546 empty bands, 150 eV screening cutoff): 53 s on 16 vCPUs (AMD EPYC).", "Our DFT code, DD-RSH-CAM single point (12 atoms, 36 k-points): 2.5 min on 16 vCPUs (Intel Xeon).", "Our DFT code, DD-RSH-CAM's screened stand-in single point with band energies, 2 runs (12 atoms, 36 k-points): 2.6 min (bands at 6 k-points) and 5.9 min (bands at 5 k-points) on 16 vCPUs.", "Our DFT code, r²SCAN single point, 2 runs (12 atoms): 15 s (3×3×3 k-mesh) and 33 s (96 k-points) on 4 vCPUs (Intel Xeon).", "Our DFT code, r²SCAN single point with band energies, 2 runs (12 atoms, 4×4×4 k-mesh): 13 s (bands at 95 k-points) and 14 s (bands at 58 k-points) on 16 vCPUs.", "Our DFT code, r²SCAN single point with band energies, 2 runs (12 atoms): 27 s (63 k-points, bands at 4 k-points) and 33 s (4×4×4 k-mesh, bands at 22 k-points) on 4 vCPUs (Intel Xeon).", "Our DFT code, HSE06 single point with band energies, 2 runs (12 atoms, 36 k-points): 3.5 min (bands at 6 k-points) and 5.2 min (bands at 5 k-points) on 16 vCPUs (Intel Xeon).", "Our DFT code, r²SCAN DFPT permittivity and Born charges with their ground state (12 atoms, 3×3×3 k-mesh): 4.3 min on 16 vCPUs (Intel Xeon).", "Our DFT code, r²SCAN DFPT Γ-point phonons with their ground state (12 atoms, 3×3×3 k-mesh): 57 s on 16 vCPUs (Intel Xeon).", "pydefect, finite-size charge corrections, 9 runs: 2 to 3 s each on 4 vCPUs (AMD EPYC), summing to 22 s.", "Its runs, timed or not, include those on the perfect crystal, and the semilocal search for the defect's structures."]}}